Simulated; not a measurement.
{"formula": "C16H16CuO4", "space_group": "P-1", "property": "magnetic ground state among collinear orders", "method": {"name": "r²SCAN+rVV10", "program": "dft", "known_error": "On insulators without a U in our tests, it told rightly whether a magnet has a net moment or is an antiferromagnet in 124 of 135, missed measured ordered moments by 0.4 μB on average, and gave an order to 9 of 22 that really have none. Its competing phases and elements may have used any of our builds. Put on one zero, their energies agreed within 0.13 meV per atom in nine of ten, but about one magnetic run in fifty ended in another state."}, "notes": ["The moments are spins alone, and a site's is that within a sphere whose radius is about 0.4 of its atom's shortest bond.", "A label such as O1 counts that element's sites, in the structure's order.", "r²SCAN binds monovalent Cu in oxides too weakly against divalent Cu and the metal, by about 0.1 eV for each Cu atom in our test against measurement. So it makes Cu₂O unstable against CuO and Cu, though the real one is stable.", "Without a U, the gap in r²SCAN+rVV10 of a compound with moments on an open d shell can be several times too narrow."], "caution": "Some of these results are doubtful; see the notes after them.", "structure": {"cell": {"a": 7.419, "b": 8.973, "c": 10.686, "alpha": 90.98, "beta": 93.03, "gamma": 107.23}, "sites": [["Cu", "2i", 0.0132, 0.3299, 0.3474], ["H", "2i", 0.1655, 0.7877, 0.0733], ["H", "2i", 0.2254, 0.8759, 0.2731], ["H", "2i", 0.144, 0.036, 0.308], ["H", "2i", 0.1734, 0.3069, 0.0408], ["H", "2i", 0.2167, 0.6224, 0.0107], ["H", "2i", 0.2813, 0.9731, 0.6972], ["H", "2i", 0.2891, 0.0824, 0.0901], ["H", "2i", 0.3262, 0.997, 0.4065], ["H", "2i", 0.3534, 0.7235, 0.1424], ["H", "2i", 0.3488, 0.9169, 0.9162], ["H", "2i", 0.4413, 0.5768, 0.4207], ["H", "2i", 0.4474, 0.7368, 0.5194], ["H", "2i", 0.4831, 0.4438, 0.792], ["H", "2i", 0.4533, 0.3588, 0.2529], ["H", "2i", 0.4874, 0.5909, 0.9027], ["H", "2i", 0.5124, 0.2356, 0.6429], ["C", "2i", 0.0518, 0.8421, 0.4296], ["C", "2i", 0.0757, 0.5765, 0.1783], ["C", "2i", 0.107, 0.4113, 0.8084], ["C", "2i", 0.1419, 0.2033, 0.6106], ["C", "2i", 0.1615, 0.2688, 0.8411], ["C", "2i", 0.1954, 0.9451, 0.3498], ["C", "2i", 0.1905, 0.1723, 0.743], ["C", "2i", 0.196, 0.2332, 0.9652], ["C", "2i", 0.2108, 0.6867, 0.0977], ["C", "2i", 0.2517, 0.5434, 0.7723], ["C", "2i", 0.2584, 0.0468, 0.7725], ["C", "2i", 0.2619, 0.107, 0.993], ["C", "2i", 0.2817, 0.2738, 0.528], ["C", "2i", 0.2953, 0.0147, 0.8963], ["C", "2i", 0.4542, 0.5548, 0.8036], ["C", "2i", 0.4877, 0.2986, 0.5609], ["O", "2i", 0.1203, 0.8058, 0.5322], ["O", "2i", 0.1374, 0.4686, 0.2236], ["O", "2i", 0.2249, 0.6641, 0.7236], ["O", "2i", 0.2483, 0.3201, 0.4189]], "relaxed_in": "r²SCAN+rVV10", "starting_structure": "a measured one from the Crystallography Open Database"}, "values": {"magnetic_order": "ferromagnetic", "kind_of_order_is_decided_in_this_method": false, "net_moment_μB_per_formula_unit": 1.0, "magnetisation_T": 0.034, "site_moments_μB": {"Cu": 0.64, "O1": 0.06, "O2": 0.06, "O3": 0.07, "O4": 0.06}, "list_of_orders": [{"order": "spins opposed in all of the Cu–Cu pairs at 4.48 Å, none at 6.76 Å and all at 8.09 Å", "energy_meV_per_magnetic_atom": -0.2}, {"order": "spins opposed in all of the Cu–Cu pairs at 4.48 Å, none at 6.76 Å and none at 8.09 Å", "energy_meV_per_magnetic_atom": -0.2}, {"order": "spins opposed in all of the Cu–Cu pairs at 4.48 Å, all at 6.76 Å and all at 8.09 Å", "energy_meV_per_magnetic_atom": -0.2}, {"order": "spins opposed in all of the Cu–Cu pairs at 4.48 Å, all at 6.76 Å and none at 8.09 Å", "energy_meV_per_magnetic_atom": -0.2}, {"order": "parallel spins", "energy_meV_per_magnetic_atom": 0}]}, "ground_state": {"method": "r²SCAN+rVV10", "program": "dft", "energy_above_hull_meV_per_atom": 194}, "notes_on_the_results": {"notes": ["By their coarse meshes of k-points, the list's energies can be several meV off.", "The lowest orders that were compared lie within 1 meV per magnetic atom of each other, so in this method the crystal would order only below about 10 K, if at all, unless other pairs of spins couple more strongly.", "Its volume ends 5% smaller than in the measured structure from which it began. The calculation leaves out thermal and zero-point expansion.", "The magnetic order is undecided, since the lowest states are too close to rank with confidence. One of them has opposed spins and no net moment, and the values are for another.", "No state is clearly lower than this one, of those found from 17 collinear starts. The list's distances and energies, per Cu, are from rougher runs with fewer k-points, on the structure relaxed from parallel spins. With the two compared states relaxed and with the full k-points, the lowest of them lies 0.1 meV per Cu below this state, which is too little to count. In the rougher runs, an opposed order at −0.2 meV per Cu has a gap in r²SCAN+rVV10 that is 0.10 eV wider than parallel spins'. The list leaves out further states, from −0.2 up."]}}